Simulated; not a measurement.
{"material": "amorphous Ni₅₅Mo₄₅", "nominal_atomic_percent": {"Mo": 45.0, "Ni": 55.0}, "how_its_cells_were_made": "The learned potential PET-MAD-S 1.6 cooled 6 melts of about 100 atoms (starting temperature 1800 to 2000 K) at 14 to 140 K/ps, with its pressure corrected to DFT's, to 45% of their starting temperature, and then to 300 K in a few ps. VASP, in r²SCAN at one k-point, without spin, then relaxed each glass's atoms and volume at 0 K. So fast a quench leaves more disorder than a real glass has, and the composition may really crystallise or unmix.", "cell": "Number 5 of 6. One cell's values scatter about the glass's.", "atoms_in_the_cell": {"Mo": 45, "Ni": 55}, "structure": {"method": "A learned potential's quench, relaxed in r²SCAN by VASP.", "cubic_cell_side_angstrom": 10.891, "positions_angstrom": {"Mo": [[6.16, 6.32, 9.79], [2.39, 0.95, 0.31], [10.26, 5.03, 4.19], [8.29, 8.77, 7.05], [9.58, 10.64, 2.57], [5.66, 0.49, 3.99], [0.28, 7.38, 9.34], [6.16, 7.46, 5.49], [5.68, 4.61, 6.22], [4.55, 2.31, 10.46], [10.56, 0.49, 0.16], [7.76, 4.09, 2.64], [8.92, 2.62, 9.58], [4.09, 4.93, 10.36], [7.94, 8.41, 1.45], [3.25, 10.68, 3.15], [3.87, 2.3, 2.99], [7.52, 9.29, 4.14], [6.62, 3.54, 8.34], [2.22, 9.48, 6.05], [2.33, 5.4, 8.48], [0.63, 5.68, 6.47], [1.47, 9.79, 9.15], [8.93, 4.32, 7.01], [2.16, 5.76, 4.11], [9.57, 4.5, 0.94], [0.3, 0.13, 6.71], [5.87, 9.23, 10.87], [3.28, 7.51, 10.01], [9.68, 10.25, 8.74], [1.18, 1.55, 2.82], [2.74, 1.0, 8.0], [10.78, 4.3, 8.95], [6.7, 1.87, 6.16], [8.51, 1.86, 1.08], [0.47, 2.79, 0.44], [9.18, 7.06, 5.39], [8.24, 8.01, 9.64], [4.18, 9.34, 7.87], [5.16, 7.15, 1.13], [1.3, 5.34, 0.13], [4.17, 2.5, 5.83], [1.53, 3.1, 7.11], [2.52, 8.28, 3.11], [5.29, 4.67, 1.84]], "Ni": [[1.12, 10.01, 1.69], [7.25, 6.11, 7.4], [9.84, 6.78, 0.43], [1.01, 4.12, 2.55], [6.75, 10.12, 8.8], [0.75, 7.68, 4.81], [2.21, 3.42, 4.51], [5.36, 9.08, 2.64], [8.26, 10.41, 10.77], [0.08, 3.01, 5.23], [6.16, 3.1, 4.1], [0.43, 1.57, 8.97], [8.99, 6.4, 2.74], [6.66, 1.23, 10.32], [4.48, 6.85, 3.65], [4.16, 10.67, 9.85], [2.24, 3.1, 9.63], [6.75, 6.81, 3.15], [2.22, 7.73, 7.77], [4.28, 4.54, 4.11], [0.9, 10.15, 4.03], [9.52, 6.58, 7.85], [8.45, 5.27, 9.58], [8.59, 3.07, 4.97], [6.85, 3.79, 10.87], [3.32, 7.2, 5.76], [1.42, 7.89, 0.68], [6.23, 10.05, 6.33], [7.03, 10.73, 1.9], [9.7, 2.03, 7.13], [9.85, 9.42, 5.04], [6.13, 2.21, 1.77], [4.46, 9.07, 4.83], [4.08, 3.48, 8.13], [0.01, 8.43, 7.04], [3.38, 9.32, 0.89], [7.51, 6.0, 0.89], [9.97, 2.75, 2.88], [6.1, 8.04, 8.06], [3.17, 4.85, 6.24], [0.54, 6.45, 2.38], [2.96, 6.02, 1.74], [10.28, 8.4, 2.85], [4.79, 0.35, 1.26], [7.77, 1.11, 8.16], [10.13, 0.99, 4.58], [2.87, 3.47, 1.15], [4.58, 6.23, 7.77], [7.6, 5.27, 4.86], [4.13, 0.15, 6.01], [7.91, 1.35, 3.58], [8.47, 0.17, 6.04], [10.23, 9.05, 0.27], [5.26, 1.15, 8.12], [2.04, 1.1, 5.22]]}}, "density": {"method": "The volume that VASP's r²SCAN gave after the learned potential's quench.", "known_error": "Against 31 measured amorphous metals it was 3% high on average, and its root-mean-square error in a change was 9%.", "g_per_cm3": 9.7}, "resistivity": {"method": "Calculated by the Kubo–Greenwood formula, in r²SCAN without spin, by our plane-wave PAW DFT code, at 500 eV on a shifted 3×3×3 mesh. The formula's delta function is broadened to a half-width of 0.1 eV at 1/e of its height. The conductivity is averaged over the axes. The structure is VASP's relaxed one, with no thermal motion, so the temperature enters only by the Fermi function. Spin–orbit coupling, localisation beyond the cell, and a real sample's impurities, voids and surfaces are left out.", "known_error": "It narrowly missed our bar on 93 measured amorphous metals with under 40% of Mn, Fe and Co. It was about 10% low on average, and the root-mean-square error of the logarithm was 26% (32% among films), against 53% for one constant. By a split made afterwards, the 71 that are based on transition metals give 21% against 28%, with 83% of clearly different pairs in the right order, where our bar is 85%. All ten that measure over 300 µΩ cm came out at 0.4 to 0.7 of that. Only one of the 93 held nitrogen, and none was a boride or phosphide of an early transition metal.", "cautions": ["Some of these results are doubtful; see the notes after them."], "at_300_k_microohm_cm": 125.0, "at_other_broadenings_microohm_cm": {"0.05 eV": 133.0, "0.2 eV": 121.0, "0.4 eV": 117.0}, "notes_on_the_results": {"cautions": ["In this cell, the program found no broadening at which the conductivity is level at 300 K.", "Among the checked alloys that were calculated at 100 to 200 µΩ cm, one constant did as well as this method (22%), so a small difference from another such alloy may not be real."]}}, "density_of_states": {"method": "Our sums over the same levels, in r²SCAN without spin, by our plane-wave PAW DFT code, each broadened by exp(−x²/s²) with s = 0.15 eV, and counting both spins.", "known_error": "It wasn't checked against measurements. A measured Sommerfeld coefficient is larger than the bare one, by the electrons' coupling to vibrations and spins.", "at_the_fermi_level_per_ev_and_atom": 0.92}, "run_times": ["r²SCAN ground state and Kubo–Greenwood sums in our DFT code (100 atoms): 255 s on 16 vCPUs (AMD EPYC)."]}